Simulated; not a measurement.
{"formula": "CaZnOS", "space_group": "P6_3mc", "property": "point defect", "of": {"defect": "S vacancy"}, "method": {"name": "DD-RSH-CAM supercell at one k-point, with the atoms held where r²SCAN left them after a search in PBEsol, and corrected for its size", "program": "VASP 6.6.1, with our DFT code for the band gap and the permittivities, and pydefect 0.10.1 for the correction", "known_error": "Seven anion vacancies' levels were 0.2 eV from measured ones on average."}, "notes": ["In our tests on nine oxides of Zn, Cd or main-group metals, DD-RSH-CAM's gap was always wider than the measured one, by 0.7 eV on average. So this gap may be too wide, and levels may lie nearer one edge or both than is given.", "The remaining notes are on the crystal's structure and ground state.", "The gap in r²SCAN is typically 20 to 30% too narrow, by our tests."], "caution": "Some of these results are doubtful; see the notes after them.", "values": {"host_band_gap_eV": 4.97, "stable_charges": [2, 0, -1, -2], "transition_levels": [{"charges": "+2/0", "above_valence_band_eV": 2.3, "below_conduction_band_eV": 2.67}, {"charges": "0/-1", "above_valence_band_eV": 4.41, "below_conduction_band_eV": 0.56}, {"charges": "-1/-2", "above_valence_band_eV": 4.87, "below_conduction_band_eV": 0.1}]}, "structure": {"cell": {"a": 3.75, "c": 11.333}, "sites": [["Ca", "2b", "1/3", "2/3", 0], ["Zn", "2a", 0, 0, 0.229], ["O", "2a", 0, 0, 0.0616], ["S", "2b", "1/3", "2/3", 0.3107]], "relaxed_in": "r²SCAN", "starting_structure": "a calculated one from the Materials Project"}, "ground_state": {"method": "r²SCAN", "program": "our DFT code", "energy_above_hull_meV_per_atom": 5, "magnetic_order": "none"}, "notes_on_the_results": {"notes": ["Charges from +2 to −2 were calculated, in a supercell of 56 atoms whose images lie 9.9 Å apart. There, at one mean-value k-point, away from Γ, VASP relaxed 13 defect structures with PBEsol, and then, with r²SCAN, the best at each charge that the defect held. A relaxation stops, often at its first step in the second functional, once it is predicted to gain under 4 meV more in the first or 8 meV in the second, and that gain is counted. One that runs out of steps may have up to 50 meV left. The size correction (after Kumagai and Oba) uses a static permittivity of 10.3.", "VASP then ran DD-RSH-CAM on five of the defect's structures and on the perfect cell, with the atoms held. Those are the states that were stable in r²SCAN or might become so, and the hybrid hasn't tested any other charge. The valence-band top is the perfect cell's highest level, moved by r²SCAN's step from its k-point to the true top, and the gap of 5.0 eV is DD-RSH-CAM's by our DFT code. DD-RSH-CAM's share of exact exchange falls from 100% at short range to 22% at long range, which is the inverse of the crystal's electronic permittivity, and is half way between at 0.4 Å.", "As the Fermi level rises through the gap, the defect's charge goes from +2 to 0, then −1, then −2. (+2/0) lies 2.30 eV above the valence-band top and 2.67 eV below the conduction-band bottom. It takes more than one electron at once (negative U), and there the charge +1 lies 0.20 eV higher. (0/−1) lies 4.41 eV above the valence-band top and 0.56 eV below the conduction-band bottom. (−1/−2) lies 4.87 eV above the valence-band top and 0.10 eV below the conduction-band bottom.", "Counting from the valence-band top, the study from r²SCAN's energies, in HSE06's gap of 4.0 eV, has (+2/0) at 1.64 eV; (0/−1) at 3.47 eV; (−1/−2) at 3.91 eV. That puts (+2/0) 2.40 eV, (0/−1) 0.57 eV and (−1/−2) 0.13 eV below HSE06's conduction-band bottom.", "At a charge of +2, its 3 nearest Zn (at first 2.35 Å away) move about 0.5 Å outwards. At a charge of 0, its 3 nearest Zn (at first 2.35 Å away) move about 0.45 Å inwards. At a charge of −1, with one unpaired electron and 49% of the atoms' spin on two Zn, its 3 nearest Zn (at first 2.35 Å away) move by 0.4 to 0.7 Å inwards. At a charge of −2, its 3 nearest Zn (at first 2.35 Å away) move by 0.4 to 0.8 Å inwards.", "That near the conduction-band bottom, and at so high a charge, (−1/−2) may not lie in the gap at all, given the error of the correction for the cell's size."]}, "run_times": {"this_property": ["Our DFT code, r²SCAN DFPT permittivity and Born charges with their ground state (8 atoms, 72 k-points, further k-points of its own for the field's response): 20 s on 4 vCPUs (AMD EPYC).", "Our DFT code, RPA@r²SCAN dielectric matrix at one q-point with its ground state (8 atoms, 4 k-points, 1,239 empty bands, 150 eV screening cutoff): 6 s on 16 vCPUs (AMD EPYC).", "Our DFT code, DD-RSH-CAM single point (8 atoms, 50 k-points): 22 s on 16 vCPUs (AMD EPYC).", "Our DFT code, r²SCAN single point (8 atoms, 72 k-points): 8 s on 4 vCPUs (Intel Xeon Platinum 8223CL).", "Our DFT code, HSE06 single point (8 atoms, 50 k-points): 16 s on 16 vCPUs (Intel Xeon).", "Our DFT code, r²SCAN single point with band energies (8 atoms, 192 k-points, bands at 4 k-points): 11 s on 4 vCPUs (Intel Xeon).", "Our DFT code, r²SCAN DFPT Γ-point phonons, permittivity and Born charges with their ground state (8 atoms, 72 k-points, further k-points of its own for the field's response): 42 s on 4 vCPUs (AMD EPYC).", "pydefect, finite-size charge corrections, 18 runs: 2 to 3 s each on 4 vCPUs, summing to 42 s.", "Its runs, timed or not, include those on the perfect crystal, and the semilocal search for the defect's structures."]}}